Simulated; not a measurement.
{"title": "H₂O breaking the last Si–C back bond of (*CH₂)Si(CH₃)₃, on α-cristobalite SiO₂(101) with 4.9 single silanols per nm²", "sort": "cleavage of the last back bond", "process": "chemical etching, by neutral molecules or atoms in a vacuum, with no ions, light or solvent", "equation": "(*CH₂)Si(CH₃)₃ + H₂O(g) → *CH₃ + Si(CH₃)₃(OH)(g)", "notation": "A star marks an atom that is bound to the rest of the solid, a dot a dangling bond, and (g) one molecule or atom in the gas.", "surface": "α-cristobalite SiO₂(101) with 4.9 single silanols per nm². In place of one OH, a further Si atom with CH₃, CH₃ and CH₃ was bound to the surface through CH₂.", "molecules": ["H₂O, water"], "series": [{"series": "A molecule breaks one of a surface atom's bonds (the proton's relay: none; the surface: α-cristobalite SiO₂(101) with 4.9 single silanols per nm²; the site: 1; the bond: to *CH₂ (a back bond); the atom's end groups: (CH₃)₃; the atom's bonds to the solid: 1; the added atom: Si through CH₂)", "what_changes": "the etchant", "here": "H₂O"}, {"series": "A molecule breaks one of a surface atom's bonds (the etchant: H₂O; the proton's relay: none; the surface: α-cristobalite SiO₂(101) with 4.9 single silanols per nm²; the site: 1; the bond: to *CH₂ (a back bond); the atom's bonds to the solid: 1; the added atom: Si through CH₂)", "what_changes": "the atom's end groups", "here": "(CH₃)₃"}], "method": {"slab": "The slab was cut from the bulk crystal, with two sheets of tetrahedra. Its lowest layers are held at the bulk's places, and their cut bonds are capped with H. Its top was annealed with the learned potential PET-MAD-S 1.6, and r²SCAN+rVV10 then chose among several forms. For this record DFT relaxed all but the 40 held atoms of the slab's 126 (Si₃₃C₄H₂₆O₆₃), in a periodic cell of 12.86 by 12.86 Å at 99° (1.63 nm²) that is 27.5 Å high. The cell's sides and the held atoms' places were set beforehand, with our DFT code, another plane-wave PAW code.", "dft": "Plane-wave PAW DFT in VASP 6.6.1, with a cutoff of 500 eV, the Γ point alone, Gaussian smearing of 0.01 eV and a dipole correction. Each gas is one molecule in a box, at the same cutoff. The PAW datasets are VASP's C_GW_new, H_GW, O_GW_new and Si, whose projectors are applied in real space on slabs. Structures were converged on r²SCAN+rVV10's own forces, to 0.03 eV/Å unless a doubt says otherwise, by our optimiser, in which a learned potential only chooses the next point. Each energy is then a single point from a fresh start, with its total moment held at a whole number. Where a closed shell on a slab had orbitals that polarise easily, or a narrow gap, a start with opposed moments was tried too, and a triplet if that won, if the gap was narrow or, in r²SCAN+rVV10, if one atom had filled and empty levels close together. A molecule with a small gap was tried at other total moments. Other methods began from r²SCAN+rVV10's moments, and on a slab kept an open shell's total. The lowest state is given, and that search can miss a lower one. The values in HSE06-D3(BJ), rev-vdW-DF2 and RPBE are such single points on r²SCAN+rVV10's structures, and not those methods' own minima or saddles. RPBE has no dispersion term, so can put a state that dispersion binds, as it does a large adsorbed molecule, far too high. Short launches in RPBE start each run, seed its spins, and print the charges of r²SCAN+rVV10's orbitals, which they then hold still. Their energies and forces, of which VASP can warn, aren't used. HSE06's exact exchange is on VASP's coarser grid (PRECFOCK = Fast), which by an estimate puts about 1% of such cases off by 0.02 to 0.05 eV, or over 10% of a small value.", "search": "Paths were searched with the potential PET-MAD (PET-MAD-S 1.6, learned from r²SCAN without spin), with D3(BJ) added. From 1 choice of reacting atoms it relaxed 179 poses with the bonds half made, tried to climb from 26 of them to saddles, and drove the bonds from 16 other starts, and found 42 paths, repeats included. 9 of the lowest paths were then tried in DFT. The record gives one that runs downhill from the gas if there is one, and otherwise the lowest, preferring those without side reactions. Each saddle has a negative curvature in DFT, and was followed down on both sides. A lower path, or another reaction altogether, may exist. Any barrier between the gas and the path's start wasn't searched for in DFT. Beside those counts, a second search from 39 new starts, with another learned potential, offered DFT two further paths. The path that is given came from it. The lowest product was also sought by a second search, from new starts. Adsorbed forms were then sought again, by 268 relaxations on PET-MAD, this time also keeping those in which a proton passes to a base. DFT relaxed 1 of the new forms, which gave the adsorbed complex. That further search for adsorbed forms also began on O atoms within 5.8 Å of the reacting atom, as it did in only a few like steps.", "clusters": "A value “on a cluster” is the slab's in HSE06-D3(BJ), plus the named method's less HSE06-D3(BJ)'s on C4H16OSi2, which is cut from each structure around the reacting atoms, with H on its 3 cut bonds. A gas is its own cluster. Those runs are PySCF's, all-electron and scalar-relativistic (X2C), with density fitting and no counterpoise correction. The functionals are in x2c-TZVPPall with added diffuse functions, and the VV10 and rVV10 terms are evaluated on densities that were converged without them. CCSD(T) is on restricted Hartree–Fock orbitals in x2c-TZVPPall, with a frozen core, and without the empty natural orbitals that MP2 and HSE06 hardly fill. MP2 adds those orbitals and the step to x2c-QZVPPall with diffuse functions, without extrapolating. Whatever the cluster leaves out, such as most of a molecule's binding by dispersion, stays the hybrid's. As a test of the cut, the change from r²SCAN+rVV10 to HSE06-D3(BJ) in the reaction energy differs by 0.06 eV between cluster and slab, or 8% of that value. In six steps of deposition, ωB97M-V's values on a cluster lay a mean 0.07 eV (6%) from its values on the whole slab in our DFT code, mostly binding more, and 0.19 eV (25%) for one adsorption.", "zero_point_terms": "They are harmonic, from the vibrations of 20 atoms at and around the reacting bonds, with all the others held. DFT's are from central differences of 0.03 Å, which soften the turning of an X–H, so that a free H₂'s or HF's reads up to about 200i cm⁻¹. "}, "known_errors": ["Where 17 saddles from the same search were set against experiments, mostly for small molecules on silicon and metals, r²SCAN+rVV10's energy from the gas was off by 0.38 eV on average (70% of their mean size), and too low in 16. Against seven measured activation energies of eliminations from silanes, halodisilanes and germanes in the gas, r²SCAN+rVV10 with zero-point terms was off by 0.18 eV on average (8%), and missed our mark on the changes between like reactions (0.28 eV off, or about 100% of their mean size). On those molecules ωB97M-V (7%) and CCSD(T) (5%) met our marks. The highest step of one atom's removal didn't predict the measured activation energies of eight whole etches of Si and SiO₂, and missed our mark. Three of those, all by halogens or their atoms, had a stage for which no path to a stable product was found, and the other five were off by 0.8 eV on average (about 80%). These checks, and any counts of repeated searches, are from calculations in our DFT code, another code. The quickest 26 of 28 steps that were searched afresh in both codes had the same sort of outcome, though in one a search found only a part of the path. Their r²SCAN+rVV10 barriers and other energies differed by a mean 0.018 eV (under 2%), and by at most 0.05 eV but for two reaction energies (0.13 and 0.28 eV), whose searches probably found different products. The other 2 weren't compared.", "In a random 44 steps with a whole barrier, a harder search from another seed moved that by a mean 0.04 eV (3%), and lowered no highest saddle by over 0.05 eV, but in two it found only a barrier 0.3 or 0.5 eV (5 or 48%) higher. Of eight with a partial or stray path, it lowered one by 1.05 eV (75% of those barriers' mean). Of 11 with no barrier, it gave a saddle in one. ", "Energies are electronic ones, extrapolated to no smearing, with no zero-point, thermal or entropy terms and no spin–orbit coupling. They hold for this slab and coverage, and the slab's size wasn't varied for this case.", "A lower adsorbed form may still lie nearby. "], "reacting_bonds": {"mechanism_searched": "The reacting Si atom gains OH, and the C atom from which it parts gains H.", "site_and_mechanism": "directly", "bonds_to_form": ["Si112–O127", "C111–H128"], "bonds_to_break": ["O127–H128", "Si112–C111"]}, "outcome": "One saddle was found on the path.", "values": [{"quantity": "barrier", "definition": "The energy of the saddle less that of the adsorbed complex. The path itself starts 0.31 eV above the latter, and no barrier between those two was calculated.", "eV": {"r²SCAN+rVV10": 2.16, "CCSD(T) on a cluster": null, "HSE06-D3(BJ)": 2.34, "rev-vdW-DF2": 2.04, "RPBE": 2.37, "ωB97M-V on a cluster": null}, "agreement": "The slab's 3 methods with dispersion span 0.30 eV, or 14% of r²SCAN+rVV10's value.", "zero_point_term_to_add_eV": {"r²SCAN+rVV10": -0.05}}, {"quantity": "saddle's energy from the gas", "definition": "The energy of the saddle less that of the reactants apart. It's negative where the saddle lies below the gas's level.", "eV": {"r²SCAN+rVV10": 1.38, "CCSD(T) on a cluster": 1.71, "HSE06-D3(BJ)": 1.59, "rev-vdW-DF2": 1.34, "RPBE": 1.97, "ωB97M-V on a cluster": 1.6}, "agreement": "The slab's 3 methods with dispersion agree on the sign, and span 0.25 eV, or 18% of r²SCAN+rVV10's value. RPBE, without dispersion, has the same sign as r²SCAN+rVV10.", "zero_point_term_to_add_eV": {"r²SCAN+rVV10": 0.05}}, {"quantity": "reverse barrier", "definition": "The energy of the saddle less that of the path's end.", "eV": {"r²SCAN+rVV10": 2.85, "CCSD(T) on a cluster": 3.05, "HSE06-D3(BJ)": 2.88, "rev-vdW-DF2": 2.66, "RPBE": 3.02, "ωB97M-V on a cluster": 2.96}, "agreement": "The slab's 3 methods with dispersion span 0.22 eV, or 8% of r²SCAN+rVV10's value.", "zero_point_term_to_add_eV": {"r²SCAN+rVV10": -0.03}}, {"quantity": "adsorption energy", "definition": "The energy of the adsorbed complex less that of the reactants apart. It's negative where the gas binds, before it reacts. Only places near the reacting sites were searched.", "eV": {"r²SCAN+rVV10": -0.78, "CCSD(T) on a cluster": null, "HSE06-D3(BJ)": -0.75, "rev-vdW-DF2": -0.7, "RPBE": -0.4, "ωB97M-V on a cluster": null}, "agreement": "The slab's 3 methods with dispersion agree on the sign, and span 0.08 eV, or 10% of r²SCAN+rVV10's value. RPBE, without dispersion, has the same sign as r²SCAN+rVV10.", "zero_point_term_to_add_eV": {"r²SCAN+rVV10": 0.11}}, {"quantity": "reaction energy", "definition": "The energy of the products apart less that of the reactants apart. It's negative where the step releases energy. The surface after was relaxed from this path's end, and may not be in its lowest form.", "eV": {"r²SCAN+rVV10": -0.8, "CCSD(T) on a cluster": -0.69, "HSE06-D3(BJ)": -0.61, "rev-vdW-DF2": -0.72, "RPBE": -1.14, "ωB97M-V on a cluster": -0.7}, "agreement": "The slab's 3 methods with dispersion agree on the sign, and span 0.19 eV, or 24% of r²SCAN+rVV10's value. RPBE, without dispersion, has the same sign as r²SCAN+rVV10.", "zero_point_term_to_add_eV": {"r²SCAN+rVV10": 0.04}}, {"quantity": "reaction energy before anything leaves", "definition": "The energy of the path's end less that of the reactants apart.", "eV": {"r²SCAN+rVV10": -1.46, "CCSD(T) on a cluster": -1.34, "HSE06-D3(BJ)": -1.29, "rev-vdW-DF2": -1.32, "RPBE": -1.05, "ωB97M-V on a cluster": -1.36}, "agreement": "The slab's 3 methods with dispersion agree on the sign, and span 0.17 eV, or 12% of r²SCAN+rVV10's value. RPBE, without dispersion, has the same sign as r²SCAN+rVV10.", "zero_point_term_to_add_eV": {"r²SCAN+rVV10": 0.09}}, {"quantity": "desorption energy of what leaves", "definition": "The energy of the products apart less that of the path's end. It includes the surface's relaxation afterwards, and no barrier to it was searched for.", "eV": {"r²SCAN+rVV10": 0.66, "CCSD(T) on a cluster": 0.66, "HSE06-D3(BJ)": 0.67, "rev-vdW-DF2": 0.6, "RPBE": -0.1, "ωB97M-V on a cluster": 0.66}, "agreement": "The slab's 3 methods with dispersion agree on the sign, and span 0.07 eV, or 11% of r²SCAN+rVV10's value. RPBE, without dispersion, has the opposite sign to r²SCAN+rVV10.", "zero_point_term_to_add_eV": {"r²SCAN+rVV10": -0.05}}], "rate_constants": {"about": "log₁₀ of rates in s⁻¹ over one saddle at one site, by harmonic transition-state theory. Each takes its method's energies, and r²SCAN+rVV10's quantum vibrations of the atoms that the zero-point terms cover, with those under 50 cm⁻¹ raised to that. The spread is that of the methods with dispersion. It isn't the whole error, since tunnelling, other paths, anharmonic motion and the other atoms' entropy are left out. None is given where a barrier is too low for the theory, or from a molecule that the method binds by under 3kT. They haven't been checked against measurements, and aren't rates of growth or etching.", "tables": [{"of": "From the gas over the saddle. It's for a free site and an ideal gas at 1 Torr, and holds while adsorbed molecules mostly desorb again. None is given where they would mostly fill the site.", "rates": [{"celsius": 25, "log10_per_second": {"r²SCAN+rVV10": null, "CCSD(T) on a cluster": null, "HSE06-D3(BJ)": null, "rev-vdW-DF2": -22.0, "RPBE": -32.7, "ωB97M-V on a cluster": null}}, {"celsius": 250, "log10_per_second": {"r²SCAN+rVV10": -12.7, "CCSD(T) on a cluster": -15.8, "HSE06-D3(BJ)": -14.7, "rev-vdW-DF2": -12.2, "RPBE": -18.3, "ωB97M-V on a cluster": -14.7}, "spread_in_decades": 3.6}, {"celsius": 600, "log10_per_second": {"r²SCAN+rVV10": -7.2, "CCSD(T) on a cluster": -9.1, "HSE06-D3(BJ)": -8.4, "rev-vdW-DF2": -6.9, "RPBE": -10.6, "ωB97M-V on a cluster": -8.4}, "spread_in_decades": 2.2}]}, {"of": "From the adsorbed complex over the saddle. The molecule can desorb instead, so this doesn't rank gases by how readily they react.", "rates": [{"celsius": 25, "log10_per_second": {"r²SCAN+rVV10": -23.8, "HSE06-D3(BJ)": -26.8, "rev-vdW-DF2": -21.7, "RPBE": -27.2}, "spread_in_decades": 5.1}, {"celsius": 250, "log10_per_second": {"r²SCAN+rVV10": -8.6, "HSE06-D3(BJ)": -10.3, "rev-vdW-DF2": -7.4, "RPBE": -10.5}, "spread_in_decades": 2.9}, {"celsius": 600, "log10_per_second": {"r²SCAN+rVV10": -0.5, "HSE06-D3(BJ)": -1.5, "rev-vdW-DF2": 0.2, "RPBE": -1.7}, "spread_in_decades": 1.7}]}, {"of": "Backwards from the path's end over the saddle. The molecule can desorb instead, so this doesn't rank gases by how readily they react.", "rates": [{"celsius": 25, "log10_per_second": {"r²SCAN+rVV10": -36.5, "CCSD(T) on a cluster": -40.0, "HSE06-D3(BJ)": -37.1, "rev-vdW-DF2": -33.4, "RPBE": null, "ωB97M-V on a cluster": -38.4}, "spread_in_decades": 6.6}, {"celsius": 250, "log10_per_second": {"r²SCAN+rVV10": -16.3, "CCSD(T) on a cluster": -18.3, "HSE06-D3(BJ)": -16.6, "rev-vdW-DF2": -14.5, "RPBE": null, "ωB97M-V on a cluster": -17.4}, "spread_in_decades": 3.8}, {"celsius": 600, "log10_per_second": {"r²SCAN+rVV10": -5.6, "CCSD(T) on a cluster": -6.8, "HSE06-D3(BJ)": -5.8, "rev-vdW-DF2": -4.5, "RPBE": null, "ωB97M-V on a cluster": -6.2}, "spread_in_decades": 2.3}]}]}, "notes": ["A separate search over sites and conformers found no product of this equation alone that lies more than 0.05 eV below this path's.", "CCSD(T) on a cluster gave no energy for the adsorbed complex. That calculation wasn't run.", "ωB97M-V on a cluster gave no energy for the adsorbed complex. That calculation wasn't run."], "states": {"about": "All of these are r²SCAN+rVV10's, unless a key names another method. An atom's number is its place in the cell, and a bonded neighbour is any atom within about 1.3 times the sum of the covalent radii, which at a saddle can be a mere contact. Energies count from the surface before the step, with any arriving gas far away. An imaginary wavenumber is from DFT's curvature along a direction that the optimiser's model gave, so its size is roughly a lower limit. Stiff vibrations are the harmonic ones above 1300 cm⁻¹, of the atoms around the reacting bonds alone. A slab's gap and edges are those of the whole thin slab at its k-points, surface states and underside included, so they aren't the material's own. Where a molecule has no bound empty level, its LUMO is a state of its box. The dipole is the whole cell's, and is positive where its positive end is on top. Bader's charges are from VASP's smooth valence density, in basins that critic2 found, and in tests lay up to 0.23 e from those of our DFT code (about 6% of Si's, and 10% of H's). ", "in_order": [{"state": "the surface before the step", "is": "a minimum", "lengths_Å": {"Si112–C111": 1.89}, "bonded_neighbours_Å": {"C111": "H125 1.10, H126 1.10, Si81 1.83, Si112 1.89", "Si112": "C121 1.87, C113 1.87, C117 1.87, C111 1.89"}, "bader_charges_e": {"C111": -1.47, "Si112": 2.78}, "gap_eV": {"r²SCAN+rVV10": 5.77, "HSE06-D3(BJ)": 6.5}, "band_edges_from_the_vacuum_eV": {"r²SCAN+rVV10": {"highest_filled": -7.14, "lowest_empty": -1.37}, "HSE06-D3(BJ)": {"highest_filled": -7.78, "lowest_empty": -1.28}}, "dipole_e_Å": 0.15, "angles_deg": {"Si112–C111–Si81": 117}}, {"state": "the arriving gas", "is": "a molecule of H₂O", "lengths_Å": {"O127–H128": 0.96}, "stiff_vibrations_per_cm": [1629, 3778, 3882], "bonded_neighbours_Å": {"O127": "H128 0.96, H129 0.96", "H128": "O127 0.96"}, "bader_charges_e": {"O127": -1.25, "H128": 0.62}, "homo_lumo_gap_eV": {"r²SCAN+rVV10": 7.19, "HSE06-D3(BJ)": 7.95}}, {"state": "the adsorbed complex", "is": "a minimum off the path, the lowest that was found with the gas whole, which may lie at another site", "energy_eV": -0.78, "lengths_Å": {"O127–H128": 0.98, "H128–O100": 1.8, "O127–H110": 1.81}, "bonded_neighbours_Å": {"O100": "H104 0.97, Si76 1.64", "H110": "O107 0.97", "O127": "H129 0.96, H128 0.98", "H128": "O127 0.98"}, "bader_charges_e": {"O100": -1.51, "H110": 0.7, "O127": -1.34, "H128": 0.69, "sum over the atoms from the gas": 0.02}, "gap_eV": {"r²SCAN+rVV10": 5.92, "HSE06-D3(BJ)": 6.6}, "dipole_e_Å": 0.41}, {"state": "the path's start", "is": "a minimum", "energy_eV": -0.47, "lengths_Å": {"Si112–O127": 3.65, "C111–H128": 2.66, "O127–H128": 0.97, "Si112–C111": 1.88}}, {"state": "the saddle", "is": "a saddle", "energy_eV": 1.38, "lengths_Å": {"Si112–O127": 2.52, "C111–H128": 1.18, "O127–H128": 1.62, "Si112–C111": 2.33}, "angles_deg": {"H128–O127–Si112": 47, "C111–Si112–O127": 70, "O127–H128–C111": 162, "Si112–C111–H128": 51}, "imaginary_wavenumber_per_cm": 223, "bonded_neighbours_Å": {"C111": "H126 1.09, H125 1.11, H128 1.18, Si81 1.86, Si112 2.33", "Si112": "H128 1.84, C113 1.84, C117 1.86, C121 1.86, C111 2.33", "O127": "H129 0.96", "H128": "C111 1.18, Si112 1.84"}, "bader_charges_e": {"C111": -1.0, "Si112": 2.73, "O127": -1.28, "H128": 0.11}, "gap_eV": {"r²SCAN+rVV10": 5.56, "HSE06-D3(BJ)": 6.53}, "dipole_e_Å": 0.64}, {"state": "the path's end", "is": "a minimum", "energy_eV": -1.46, "lengths_Å": {"Si112–O127": 1.7, "C111–H128": 1.09, "O127–H128": 2.61, "Si112–C111": 4.07}, "bonded_neighbours_Å": {"C111": "H128 1.09, H126 1.09, H125 1.09, Si81 1.84", "Si112": "O127 1.70, C113 1.85, C117 1.86, C121 1.86", "O127": "H129 0.96, Si112 1.70", "H128": "C111 1.09"}, "bader_charges_e": {"C111": -0.74, "Si112": 2.87, "O127": -1.45, "H128": -0.01}, "gap_eV": {"r²SCAN+rVV10": 6.39, "HSE06-D3(BJ)": 7.15}, "dipole_e_Å": 0.51}, {"state": "the surface after the step", "is": "a minimum", "lengths_Å": {"C111–H128": 1.09}, "stiff_vibrations_per_cm": [1432, 1441, 3029, 3112, 3119], "bonded_neighbours_Å": {"C111": "H125 1.09, H126 1.09, H128 1.09, Si81 1.83", "H128": "C111 1.09"}, "bader_charges_e": {"C111": -0.69, "H128": -0.05}, "gap_eV": {"r²SCAN+rVV10": 6.63, "HSE06-D3(BJ)": 7.56}, "band_edges_from_the_vacuum_eV": {"r²SCAN+rVV10": {"highest_filled": -7.98, "lowest_empty": -1.35}, "HSE06-D3(BJ)": {"highest_filled": -8.83, "lowest_empty": -1.27}}, "dipole_e_Å": 0.15}, {"state": "the leaving gas", "is": "a molecule of SiC₃H₁₀O", "lengths_Å": {"Si112–O127": 1.66}, "bonded_neighbours_Å": {"Si112": "O127 1.66, C113 1.86, C121 1.87, C117 1.87", "O127": "H129 0.96, Si112 1.66"}, "bader_charges_e": {"Si112": 2.91, "O127": -1.45}, "homo_lumo_gap_eV": {"r²SCAN+rVV10": 6.55, "HSE06-D3(BJ)": 6.94}}]}, "structures": {"about": "Positions in Å of the reacting groups and the atoms that hold them, with the vacuum along +z. The minima and saddles are r²SCAN+rVV10's. The slab is periodic in its plane, so two bonded atoms may be printed a cell apart.", "the path's start": "Si81 5.10 12.28 12.81; C111 5.05 11.46 14.45; Si112 5.98 12.30 15.86; C113 5.56 14.13 15.98; H114 5.43 14.62 15.00; H115 4.68 14.35 16.59; H116 6.39 14.66 16.47; C117 5.49 11.48 17.47; H118 5.73 10.42 17.46; H119 6.01 11.94 18.32; H120 4.41 11.57 17.66; C121 7.81 12.07 15.57; H122 8.40 12.51 16.39; H123 8.06 11.01 15.53; H124 8.14 12.53 14.64; H125 4.02 11.21 14.72; H126 5.54 10.49 14.33; O127 2.45 13.11 15.44; H128 3.39 13.34 15.33; H129 2.34 12.90 16.37", "the saddle": "Si81 5.07 12.33 12.76; C111 4.73 11.60 14.43; Si112 4.84 13.32 16.00; C113 4.50 14.97 15.26; H114 4.34 14.91 14.18; H115 3.60 15.42 15.68; H116 5.36 15.63 15.42; C117 4.10 12.81 17.63; H118 3.80 11.76 17.61; H119 4.85 12.93 18.42; H120 3.22 13.41 17.87; C121 6.68 13.06 16.13; H122 7.06 13.85 16.80; H123 6.95 12.10 16.58; H124 7.20 13.17 15.18; H125 4.04 10.75 14.26; H126 5.57 11.16 14.97; O127 2.46 12.97 15.27; H128 3.84 12.16 14.98; H129 2.00 12.72 16.08", "the path's end": "Si81 5.06 12.29 12.80; C111 4.97 11.42 14.42; Si112 3.28 14.32 16.71; C113 4.48 15.14 15.56; H114 5.21 14.44 15.15; H115 3.97 15.62 14.73; H116 5.04 15.92 16.09; C117 2.08 15.55 17.44; H118 1.32 15.06 18.04; H119 2.60 16.26 18.08; H120 1.58 16.11 16.65; C121 4.11 13.34 18.05; H122 4.73 14.00 18.68; H123 3.39 12.86 18.72; H124 4.77 12.56 17.65; H125 4.26 10.59 14.38; H126 5.95 11.00 14.66; O127 2.39 13.25 15.73; H128 4.68 12.09 15.23; H129 1.79 12.66 16.20"}, "run_times": ["relaxations with the learned potential PET-MAD and D3(BJ) (126 atoms): 191 s on 8 vCPUs (AMD EPYC).", "search for the step's paths with the learned potential PET-MAD and D3(BJ) (129 atoms): 3,711 s on 16 vCPUs (AMD EPYC).", "starts for a second search with the learned potential PET-MAD and D3(BJ) (129 atoms): 451 s on 8 vCPUs (AMD EPYC).", "searches for saddles and their ends with a learned potential, and not DFT (129 atoms): 44 s on one shared H100.", "single points on a second search's paths with the learned potential PET-MAD and D3(BJ) (129 atoms): 374 s on 4 vCPUs (AMD EPYC).", "search for the lowest product with the learned potential PET-MAD and D3(BJ) (129 atoms): 263 s on 16 vCPUs (AMD EPYC).", "first guesses at the step's saddles with the learned potential PET-MAD and D3(BJ) (129 atoms): 507 s on 16 vCPUs (AMD EPYC).", "relaxations with a learned potential, and not DFT (114 atoms): 18 s on one shared H100.", "checks of the proposed structures with the learned potential PET-MAD and D3(BJ) (129 atoms): 93 s on 8 vCPUs (Intel Xeon).", "search for adsorbed complexes with the learned potential PET-MAD and D3(BJ), 2 runs (129 atoms): 1,085 to 1,130 s each on 16 vCPUs (Intel Xeon).", "single points of a molecule or a capped cluster in HSE06-D3(BJ), ωB97M-V, r²SCAN+rVV10, in a triple-zeta basis, in PySCF, 6 runs (3 to 23 atoms): 12 to 187 s each on 8 vCPUs (AMD EPYC, Intel Xeon).", "CCSD(T) of a molecule or a capped cluster in a triple-zeta basis, with MP2 in a quadruple-zeta one, in PySCF, 4 runs (3 to 20 atoms): 6 to 274 s each on 8 vCPUs (AMD EPYC, Intel Xeon).", "CCSD(T) of a molecule or a capped cluster in a triple-zeta basis, with MP2 in a quadruple-zeta one, in PySCF, 2 runs (23 atoms): 314 to 459 s each on 16 vCPUs (AMD EPYC)."]}